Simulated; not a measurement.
{"formula": "K2S2", "space_group": "P-62m", "property": "piezoelectric response", "method": {"name": "r²SCAN+rVV10, from the Berry phases and stresses of strained cells, the Born charges and the vibrations at Γ, at 0 K, with the response to a field in r²SCAN", "program": "dft", "known_error": "In our tests of r²SCAN on three crystals like wurtzite, d₃₃ was 2 to 20% from the measured one, and a soft crystal's coefficients, or those whose electrons' and atoms' parts largely cancel, can be much further off."}, "notes": ["The coefficients are the independent ones of one domain, in Voigt's notation, with x along a and y in the plane of a and b. e is for a held strain, and d for a free crystal. Both change sign in the inverted crystal.", "The remaining notes are on the crystal's structure and ground state.", "The gap in r²SCAN+rVV10 is typically 20 to 30% too narrow, by our tests."], "caution": "Some of these results are doubtful; see the notes after them.", "values": {"largest_longitudinal_e_C_per_m2": 0.05, "largest_longitudinal_d_pC_per_N": 2.5, "largest_shear_d_pC_per_N": 5.0, "size_of_hydrostatic_d_pC_per_N": 0.0, "largest_longitudinal_g_mV_m_per_N": 60.5, "largest_thickness_coupling_k2_percent": 0.1, "largest_shear_thickness_coupling_k2_percent": 0.6, "largest_clamped_film_e31f_C_per_m2": 0.07, "largest_harvesting_figure_GPa": 0.12, "e_C_per_m2": {"e11": -0.05}, "d_pC_per_N": {"d11": -2.5}, "elastic_constants_GPa": {"C11": 38.0, "C12": 19.4, "C13": 14.6, "C33": 30.1, "C44": 13.6}}, "structure": {"cell": {"a": 8.45, "c": 5.779}, "sites": [["K", "3f", 0.3074, 0, 0], ["K", "3g", 0.6422, 0, 0.5], ["S", "2e", 0, 0, 0.3164], ["S", "4h", "1/3", "2/3", 0.185]], "relaxed_in": "r²SCAN+rVV10", "starting_structure": "a calculated one from the Materials Project"}, "ground_state": {"method": "r²SCAN+rVV10", "program": "dft", "energy_above_hull_meV_per_atom": 0, "magnetic_order": "none"}, "notes_on_the_results": {"notes": ["The longitudinal e is largest in size along a, at −0.05 C/m². Of that, 0.00 comes from the electrons with the atoms held, and −0.05 from the atoms' shifts, to which the vibration at 185 cm⁻¹ (50% S and 50% K, by kinetic energy) gives −0.09.", "A plate's most nearly longitudinal thickness vibration has a coupling k² of up to 0.1%, with the plate's normal along a. Along it, the static permittivity with the cell held is 4.6, and the stiffness against stretching is 38 GPa. A shear thickness vibration's k² is up to 0.6%, with the normal along the lattice's [1 −1 0]. Its motion is along (x, y, z) = (0.50, 0.87, 0.00), with an e of 0.05 C/m² in size and a stiffness at zero field of 9.3 GPa. The static permittivity along that normal is 4.6.", "In a film that its substrate holds in the plane, the transverse coefficient e₃₁,f, which is the charge on its faces for a stretch in the plane, is up to 0.07 C/m² in size, with the film's normal along a. With that normal, e₃₁,f is +0.07 C/m² for a stretch along (x, y, z) = (0.00, 1.00, 0.00), against +0.02 for one across that. Of the +0.07, −0.01 comes from the electrons with the atoms held, and +0.08 from the atoms' shifts, to which the vibration at 185 cm⁻¹ (50% S and 50% K, by kinetic energy) gives +0.14. The harvesting figure e₃₁,f²/ε is up to 0.12 GPa, with the normal along a, where the film's relative permittivity is 4.6.", "In size, the largest longitudinal d is 2.5 pC/N, along a. The largest voltage coefficient g of a plate with electrodes on its faces, which is d over the free crystal's permittivity, both along its normal, is 60.5 mV m/N, along a. The largest shear coefficient of any cut is 5.0 pC/N in size, with the field along the lattice's [1 −1 0], and the shear in a plane that contains the field. The crystal isn't polar, so an equal pressure on all sides gives no polarisation.", "No total e here reaches 0.1 C/m², and two programs' values can differ by 0.02 C/m², so e and the figures that follow from it are rough."]}, "run_times": {"this_property": ["r²SCAN+rVV10 finite-difference Γ-point phonons with their ground state (12 atoms, 80 k-points): 43 s on 16 vCPUs (AMD EPYC).", "r²SCAN DFPT permittivity and Born charges with their ground state (12 atoms, 80 k-points, further k-points of its own for the field's response): 20 s on 16 vCPUs (AMD EPYC).", "r²SCAN+rVV10 single point with Berry-phase polarisation, 5 runs (12 atoms, 45 k-points): 11 to 17 s each on 4 vCPUs (AMD EPYC), summing to 67 s.", "Together these used 21 vCPU-minutes."]}}